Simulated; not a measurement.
{"kind": "the pinning of a ferroelectric domain wall by a point defect", "material": "AlN", "phase": "wurtzite (P6₃mc), whose non-polar parent has flat hexagonal layers. That phase is assumed, and needn't be the stable one, nor switch in practice", "condition": "a bulk crystal strained across its polar axis, by +4% in both directions, with c relaxed, as in a film", "wall": "180° wall on (21-30), an IDB* with a kink every 2½ cells, whose step moves those kinks", "defect": "a vacancy of N, with a charge of +1", "site": "at (0.667, 0.333, 0) of the non-polar parent's cell", "method": "Plane-wave PAW DFT at 0 K, with no applied field and no zero-point energy, in our DFT code, whose builds are named with the runs below. The main method is r²SCAN+rVV10, on whose forces the structures were relaxed. The periodic cell has 216 sites and two walls, and is 29 Å long. Its vectors are held at the clean cell's, midway through a step. The defect repeats every 8.5 Å along the wall, one to 83 Å², and every energy is for that area. A uniform background balances its charge, with no correction. Its images make a charged sheet, whose field can attract a wall that is more polarisable than a domain. One wall was put at 8 places, 1.1 Å apart. At each, the defect began on its own site, wherever the switching had carried that, and its diffusion wasn't searched. Deep in a domain the defect lies 8.8 Å or more from either wall. Each time DFT relaxed it, the learned potential PET-MAD then relaxed 11 shaken copies, and DFT tried the lowest other forms that it found, and those from the wall's other places, if any. A wall's stated distance leaves out any slide or lean of under a fifth of a step. At its lowest place, the host's moves and any empty site count from a clean cell whose wall lies only about there, which can shift them by 0.1 Å or more. A climbing elastic band joins each place to the next. It began on the clean wall's path, and on another too where PET-MAD found a lower one from other orders of the moving rows. The values in r²SCAN, PBEsol, LDA and HSE06 are single points on the main method's structures, stretched to each one's own lattice, which tend to agree better than separate relaxations would. Our DFT code's energies are on a shifted 2×2×1 k-mesh, at a cutoff of 540 eV (510 in HSE06). Its search for lower electronic states was on for each of those points. They began as closed shells, and all of the main method's were also tested with spin.", "numerical_checks": "For 55 cases in AlN, GaN and ZnO, a cell of 1.5 or 2 times the area, with longer columns, changed 54 bindings by 0.012 eV on average (7% of their mean size, and 0.15 eV at most, though some under 0.04 eV rose by half or more), and one by 0.22 eV, or 46% (GaN's N vacancy with a charge of +3, which took another form in the wider cell). But the barrier through the defect, less the clean wall's, fell in 46 of the 47 that have one, on average by about 100% of its mean size, and in nine enough to change its sign. For three defects in PbTiO₃, at 2.25 times the area, those two changes were 27% and 87%. For six at HfO₂'s Pbca wall, at twice the area, they were 7% and 104%, and for a charged vacancy the second changed sign. At another of HfO₂'s (010) walls three bindings fell by 8 to 38%, most for a charged vacancy that had held the wall partway through a step. So barriers, and such bindings, hold only for the cell that is named. Other walls of fluorites, and the niobates, hadn't been compared so. In 16 cases VASP's bindings on the same structures differed by 4% on average. Three times as many shaken copies changed none of 15 defects in AlN, HfO₂ and PbTiO₃ by over 1 meV, but shakes can miss a lower form altogether. Only fluorites can have had such starts, and the method says if they did. ", "series": ["The 180° wall on (21-30), an IDB* with a kink every 2½ cells, whose step moves those kinks, in AlN, a bulk crystal strained across its polar axis, by +4% in both directions, with c relaxed, as in a film, with a defect at (0.667, 0.333, 0) of the non-polar parent's cell, in a supercell of 216 sites, changing the defect", "The 180° wall on (21-30), an IDB* with a kink every 2½ cells, whose step moves those kinks, in AlN, with a vacancy of N, with a charge of +1, at (0.667, 0.333, 0) of the non-polar parent's cell, changing the biaxial strain"], "lab_check": "No measured barrier or binding energy was found, nor any directly measured wall energy, so those are unchecked. The main method met five of six marks on walls' structure and gap, which were set beforehand. At GaN's (10-10) wall one domain's Ga layers lie 7.5 pm along c from the other's N layers, against a measured 8 ± 1 (7% less), and the wall expands by 4.7 pm, against 0 ± 4, which is the miss (1.7% of the planes' spacing; Labat et al., doi:10.1021/acsnano.5b03857). That plane is lower than (11-20), as is seen. The gap there is unchanged within 0.4%, where luminescence suggests a fall of 0.55% (arXiv:1607.04036). That met its mark only barely, so small changes of a gap shouldn't be trusted. In GaN with 31% Sc, the steps between facing columns are 2% larger for the metals, and 15% smaller for N, than those imaged in a film that its authors modelled at that share (arXiv:2312.08645).", "frame": "The wall lies in the xy plane, with the domain A above it and B below, and a step moves it upwards, so that B grows. From the non-polar parent, A's cations are shifted against its anions towards +x, and B's towards −x, and at a 90° wall both towards +z as well. A row is a line of atoms along x.", "meanings": "The binding energy is how far the lowest of the wall's places lies below the defect deep in the domain that it prefers. It's about zero or negative for a defect that repels the wall. The highest climb is the largest rise from any place to a later one as the wall passes, where steps beyond those calculated are taken to have the clean barrier.", "binding_energy_eV": {"r²SCAN+rVV10": 0.16, "r²SCAN": 0.157, "PBEsol": 0.143, "LDA": 0.149, "HSE06": 0.145}, "energy_deep_in_B_less_that_deep_in_A_eV": {"r²SCAN+rVV10": 0.0, "r²SCAN": 0.0, "PBEsol": 0.0, "LDA": 0.0, "HSE06": 0.0}, "clean_wall's_barrier_eV": {"r²SCAN+rVV10": 0.665, "r²SCAN": 0.678, "PBEsol": 0.581, "LDA": 0.598, "HSE06": 0.654}, "barrier_of_the_step_through_the_defect_upwards_and_downwards_eV": {"r²SCAN+rVV10": [0.404, 0.406], "r²SCAN": [0.43, 0.433], "PBEsol": [0.315, 0.317], "LDA": [0.313, 0.315], "HSE06": [0.388, 0.39]}, "highest_climb_to_pass_the_defect_upwards_and_downwards_eV": {"r²SCAN+rVV10": [0.825, 0.845], "r²SCAN": [0.835, 0.859], "PBEsol": [0.723, 0.739], "LDA": [0.747, 0.761], "HSE06": [0.8, 0.828]}, "agreement": "The methods agree on the sign of the defect's binding energy to the wall, and span 11% of the largest value. The methods agree on the sign of the barrier of the step through the defect, as the mean of its two directions, less the clean wall's, and span 13% of the largest value. The methods agree on the sign of the highest climb to pass the defect, in the harder direction, less the clean wall's barrier, and span 13% of the largest value.", "as_the_wall_passes": {"states": ["defect deep in A", "wall 3.9 Å below the defect", "top of band 1", "wall 2.8 Å below the defect", "top of band 2", "wall 1.8 Å below the defect", "top of band 3", "wall 0.7 Å below the defect", "top of band 4", "wall 0.4 Å above the defect", "top of band 5", "wall 1.4 Å above the defect", "top of band 6", "wall 2.5 Å above the defect", "top of band 7", "wall 3.5 Å above the defect", "defect deep in B"], "energies_eV": {"r²SCAN+rVV10": [0.0, -0.002, 0.685, 0.014, 0.684, 0.0, 0.547, -0.158, 0.246, -0.16, 0.509, -0.156, 0.554, 0.004, 0.651, -0.023, 0.0], "r²SCAN": [0.0, -0.002, 0.7, 0.017, 0.702, 0.004, 0.565, -0.154, 0.276, -0.157, 0.524, -0.153, 0.571, 0.006, 0.663, -0.023, 0.0], "PBEsol": [0.0, -0.002, 0.596, 0.01, 0.591, -0.005, 0.47, -0.141, 0.174, -0.143, 0.444, -0.137, 0.478, 0.001, 0.569, -0.019, 0.0], "LDA": [0.0, -0.002, 0.612, 0.009, 0.607, -0.007, 0.483, -0.147, 0.166, -0.149, 0.455, -0.143, 0.492, 0.0, 0.586, -0.02, 0.0], "HSE06": [0.0, -0.002, 0.679, 0.019, 0.683, 0.009, 0.555, -0.143, 0.245, -0.146, 0.509, -0.145, 0.557, 0.008, 0.64, -0.023, 0.0]}}, "in_r²SCAN+rVV10": {"clean_wall_energy_mJ_per_m2": 236, "single_domain": {"lattice_Å": {"a": 3.228, "c": 4.846}, "tensile_stress_GPa": {"a": 16.4, "c": 0.0}, "change_of_polarisation_as_the_wall_passes_by_Berry_phases_µC_per_cm2": 232.2}, "deep_in_A": {"a vacancy of N": {"distances_of_the_nearest_counter_ions_from_the_empty_site_Å": [1.94, 2.04, 2.05, 2.05, 2.94]}, "furthest_move_of_a_host_atom": "Al, by 0.12 Å"}, "deep_in_B": {"a vacancy of N": {"distances_of_the_nearest_counter_ions_from_the_empty_site_Å": [1.94, 2.04, 2.05, 2.05, 2.94]}, "furthest_move_of_a_host_atom": "Al, by 0.12 Å"}, "at_the_lowest_of_the_wall's_places": {"a vacancy of N": {"distances_of_the_nearest_counter_ions_from_the_empty_site_Å": [1.96, 2.01, 2.02, 2.06, 2.93]}, "furthest_move_of_a_host_atom": "Al, by 0.12 Å"}}, "from_the_last_filled_level_to_the_first_empty_one_on_the_k-mesh_deep_in_A_deep_in_B_and_at_the_lowest_place_eV": {"about": "The charged sheet bends the bands across this cell, which can narrow these by 1 eV or more, and in a squat cell its images can widen them. So they're neither the crystal's gap nor a lone defect's level.", "r²SCAN+rVV10": [3.63, 3.64, 3.53], "HSE06": [4.16, 4.16, 4.04], "with_the_walls_and_no_defect": {"r²SCAN+rVV10": 4.87, "HSE06": 5.62}}, "structure_in_r²SCAN+rVV10": {"about": "The atoms within 3.9 Å of the defect at the lowest of the wall's places, in Å from it.", "atoms": ["Al -0.464 -1.867 -0.373", "Al 2.005 -0.010 0.003", "Al -0.507 1.278 -1.479", "Al 0.104 0.649 1.952", "N 1.996 0.610 1.807", "Al -2.925 -0.010 -0.007", "N -2.387 -1.801 -0.354", "N -2.388 1.212 -1.389", "N 2.394 -1.821 -0.347", "N 2.416 1.213 -1.392", "N 0.005 3.050 -1.064", "N 0.018 0.606 -3.173", "N 0.021 -2.447 -2.115", "N -0.387 -3.066 1.123", "N -0.412 2.448 2.173", "N -0.412 -0.618 3.237", "N -2.802 0.615 1.819", "Al 0.100 3.663 0.776", "Al 1.923 -2.445 -2.120", "Al 1.925 0.601 -3.183", "Al 1.942 3.052 -1.069", "Al -0.508 -1.224 -3.533", "Al 0.115 -2.446 2.881"]}, "run_times": ["r²SCAN+rVV10 relaxation of the unit cell in our DFT code, with starts or steps proposed by the learned potential PET-MAD, and its Berry phases, 2 runs (4 atoms): 26 to 50 s each on 8 vCPUs (AMD EPYC).", "r²SCAN+rVV10 relaxations and elastic bands of a clean wall in our DFT code, with starts or steps proposed by the learned potential PET-MAD (108 atoms): 762 s on 8 vCPUs (AMD EPYC).", "r²SCAN+rVV10 single points in our DFT code, with a search for lower electronic states (108 atoms): 97 s on 8 vCPUs (AMD EPYC).", "r²SCAN+rVV10 relaxations and elastic bands of the clean wall in the defect's cell, in our DFT code, with starts or steps proposed by the learned potential PET-MAD (216 atoms): 2,131 s on 16 vCPUs (AMD EPYC).", "r²SCAN+rVV10 relaxations of the defect with the wall at one place, in our DFT code, with starts or steps proposed by the learned potential PET-MAD, 10 runs (215 atoms): 92 to 556 s each on 16 vCPUs (AMD EPYC, Intel Xeon).", "r²SCAN+rVV10 relaxations in our DFT code, where the defect's forms at the wall's places differed, from each other's: 7 s on 16 vCPUs (AMD EPYC).", "r²SCAN+rVV10 elastic bands of one step of the wall, in our DFT code, with starts or steps proposed by the learned potential PET-MAD, 7 runs (215 atoms): 510 to 1,273 s each on 16 vCPUs (AMD EPYC, Intel Xeon).", "r²SCAN+rVV10 single points in our DFT code, with a search for lower electronic states, 2 runs (215 to 216 atoms): 390 to 4,676 s each on 16 vCPUs (AMD EPYC, Intel Xeon).", "r²SCAN relaxation of the unit cell in our DFT code, with starts or steps proposed by the learned potential PET-MAD, and its Berry phases, 2 runs (4 atoms): 22 to 28 s each on 8 vCPUs (AMD EPYC).", "r²SCAN single points in our DFT code, with a search for lower electronic states, 2 runs (215 to 216 atoms): 291 to 463 s each on 16 vCPUs (AMD EPYC).", "PBEsol relaxation of the unit cell in our DFT code, with starts or steps proposed by the learned potential PET-MAD, and its Berry phases, 2 runs (4 atoms): 20 to 32 s each on 8 vCPUs (AMD EPYC).", "PBEsol single points in our DFT code, with a search for lower electronic states, 2 runs (215 to 216 atoms): 179 to 350 s each on 16 vCPUs (AMD EPYC).", "LDA relaxation of the unit cell in our DFT code, with starts or steps proposed by the learned potential PET-MAD, and its Berry phases, 2 runs (4 atoms): 17 to 19 s each on 8 vCPUs (AMD EPYC).", "LDA single points in our DFT code, with a search for lower electronic states, 2 runs (215 to 216 atoms): 158 to 646 s each on 16 vCPUs (AMD EPYC, Intel Xeon Platinum 8488C).", "HSE06 relaxation of the unit cell in our DFT code, with starts or steps proposed by the learned potential PET-MAD, 2 runs (4 atoms): 19 to 23 s each on 8 vCPUs (AMD EPYC).", "HSE06 single points in our DFT code, with a search for lower electronic states (216 atoms): 3,358 s on 16 vCPUs (AMD EPYC).", "HSE06 single points in our DFT code, with a search for lower electronic states (215 atoms): 204 s on one H100."]}